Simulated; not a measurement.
{"formula": "ReBr5", "space_group": "P-1", "property": "orbital make-up of the electronic states", "method": {"name": "r²SCAN+rVV10, with Löwdin's projections of the states", "program": "our DFT code", "known_error": "In our tests on 61 crystals, our DFT code and VASP agreed within 0.05 eV on a centre and 1 point on a share nine times in ten, but another choice of orbitals often changes a share by 10 to 60% of itself, and typically moves a centre by 0.1 eV, or by 0.3 for an early metal's d and 0.7 for a metal's p."}, "notes": ["Our DFT code projects the states on free atoms' orbitals, made orthogonal by Löwdin's method, and our own script averages over energy, so counts and shares are approximate.", "A shell's centre is the mean energy of the middle 80% of its filled states, over all its element's atoms, and its marks are the means around their 10% and 90% points. Its count includes its share of the bonds, so a formally empty shell has one too.", "Energies are from the Fermi level, and states are counted down to −12 eV, or −17 for Br 4p. A shell may have gaps between its marks, so its centre is a mean and needn't be a level. Weight in a distant band can pull a mark far out, and the centre too.", "Densities of states are of both spins, and are converged to about 5%, except beside narrow peaks and in dips. Those at the Fermi level are averaged over about 0.1 eV, so beside a steep edge they take in its tail.", "The rest of the states lies in shells that aren't named, such as most elements' outer s, or in no orbital, as between the atoms. Most metals' empty p shells aren't projected on, so their neighbours' counts and shares take in part of that weight.", "These states are calculated without spin–orbit coupling, which would split Br 4p and Re 5d.", "The remaining notes are on the crystal's structure and ground state.", "The crystal's molecules are separate and have unpaired electrons, so the run could miss a gap that needs those to stay on their own molecules, or the molecules to distort or pair up.", "Without a U, r²SCAN+rVV10 can turn an insulating oxide or halide with moments into a metal.", "The magnetic orders were compared without spin–orbit coupling, which is strong on Re, and can change which is lowest.", "r²SCAN+rVV10 can give a metal moments that are too large, or that the real one lacks, and can choose the wrong order."], "values": {"filled_shells": {"Re 5d": {"electrons_per_atom": 5.1, "centre_eV": -3.55, "lower_mark_eV": -5.0, "upper_mark_eV": -0.4}, "Br 4p": {"electrons_per_atom": 5.2, "centre_eV": -2.74, "lower_mark_eV": -5.0, "upper_mark_eV": -1.0}}, "states_at_the_fermi_level_per_eV_per_atom": 0.49, "mean_states_per_eV_per_atom_in_ranges_from_the_fermi_level": {"−1.5 to 0 eV": 0.86, "−0.3 to 0 eV": 0.48, "0 to 0.3 eV": 0.49, "0 to 1.5 eV": 0.43}, "shares_at_the_fermi_level_percent": {"Br 4p": 59, "Re 5d": 40, "the rest": 1}, "states_at_the_fermi_level_per_eV_per_atom_of_its_element": {"Re 5d": 1.17, "Br 4p": 0.35}}, "structure": {"cell": {"a": 6.351, "b": 6.876, "c": 9.361, "alpha": 109, "beta": 90.3, "gamma": 116.39}, "sites": [["Re", "2i", 0.1009, 0.2103, 0.2159], ["Br", "2i", 0.0739, 0.8141, 0.5596], ["Br", "2i", 0.1276, 0.6173, 0.8506], ["Br", "2i", 0.2526, 0.1955, 0.9538], ["Br", "2i", 0.3133, 0.0013, 0.244], ["Br", "2i", 0.4458, 0.5845, 0.3421]], "relaxed_in": "r²SCAN+rVV10", "starting_structure": "a calculated one from the Open Quantum Materials Database"}, "ground_state": {"method": "r²SCAN+rVV10", "program": "our DFT code", "energy_above_hull_meV_per_atom": 0, "magnetic_order": "ferromagnetic"}, "notes_on_the_results": {"notes": ["Within 1.5 eV of the Fermi level the density of states, per eV and atom and averaged over about 0.1 eV, is highest (1.67) at −1.15 eV. It stays above half of that from −2.43 to −0.88 eV, which reaches beyond those 1.5 eV. Unaveraged, it is under 0.002, as in a gap or a very light band, from about +0.47 to +0.82 eV."]}, "run_times": {"this_property": ["Our DFT code, r²SCAN+rVV10 single point with density of states (12 atoms, 168 k-points, 1,152-point k-mesh for the density of states, spin-polarised): 2.8 min on 16 vCPUs (Intel Xeon)."]}}